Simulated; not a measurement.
{"title": "Au dissolved in ZrSi₂", "series": ["Au in silicides, between the sites", "Au in silicides, on a metal's site", "Au in silicides, on a non-metal's site", "Guests in ZrSi₂, between the sites", "Guests in ZrSi₂, on the Si site", "Guests in ZrSi₂, on the Zr site"], "method": "Plane-wave PAW DFT in our DFT code, in a neutral periodic cell of the ideal crystal, of fixed size, at 0 K, with no zero-point energy or spin–orbit coupling. The learned potential PET-MAD-S 1.6 proposed starting structures, and gives none of the values. r²SCAN relaxed them with quicker settings: a 2×2×2 k-mesh, a smearing of 0.2 eV, coarser grids, larger cores for a host's late metals, and plane waves that fade out around 390 eV. r²SCAN's energies are single points at those structures, on a 5×5×5 mesh (interpolated from a coarser one) with that cutoff at 450 eV and a search for lower electronic and magnetic states, and are extrapolated from a smearing of 0.1 eV to none. PBEsol, RPBE and optB86b-vdW gave single points on the coarse mesh, with spin only where r²SCAN has moments and with those structures stretched to each one's own lattice, and take r²SCAN's correction for the mesh.", "definitions": "A solution energy is that of putting one guest atom in the crystal, and is positive where that costs energy. The guest comes from face-centred cubic Au. A removed host atom goes to a reservoir at either of two limits. Each is where the host meets that pure element (hexagonal close-packed Zr; diamond-cubic Si) or, if that comes first, where the other element's vacancies cost nothing. Each method has its own limits, which are named as in r²SCAN. These are outer bounds, which ignore antisites, the host's other compounds and any that the guest would form. A relaxation volume is by how much the defect would swell the crystal at a fixed shape (which the bulk modulus also assumes), from the cell's pressure. The strain energy is roughly what that swelling would take off the solution energy, and hasn't been taken off. A route's highest saddle includes the making of any vacancy, and so is its activation energy in equilibrium, along its easiest direction. Routes and sites that aren't listed aren't compared, and may be lower.", "known_errors": "These solution energies haven't been checked against measurements. Interstitials' barriers in compounds haven't been checked against measurements. In compounds, activation energies were on average 51% off the measured ones, and 9 of 10 were too high. That misses our mark for the values. In tests, a final mesh 1.6 times as dense moved 9 solution energies by 0.03 eV on average (0.9% of their size, and 0.06 eV at most). Cells of twice the size moved 15 solution energies by 0.05 eV on average (1.4% of their size, and 0.19 eV at most). VASP in our DFT code's place moved 9 solution energies by 0.01 eV on average (0.3% of their size, and 0.03 eV at most).", "host": {"name": "ZrSi₂", "structure": "ZrSi₂ type (C49)", "space_group": "Cmcm (63)", "r²SCAN lattice constants, Å": [3.688, 14.868, 3.666], "r²SCAN bulk modulus, GPa": 133, "supercell": "120 sites, at least 13.93 Å from their images", "formation energy, eV per atom": {"r²SCAN": -0.66, "PBEsol": -0.76, "RPBE": -0.63, "optB86b-vdW": -0.67}, "r²SCAN mean Bader charges, e": {"Zr": 1.44, "Si": -0.72}, "r²SCAN chemical potentials, in eV from the pure elements'": {"Zr-rich (where Si vacancies cost nothing)": {"Zr": -0.4, "Si": -0.79}, "Si-rich": {"Zr": -1.99, "Si": 0.0}}}, "sites": {"on the Zr site": {"solution energy, eV": {"against pure Zr": {"r²SCAN": 4.07, "PBEsol": 4.05, "RPBE": 3.8, "optB86b-vdW": 3.96}, "Zr-rich (where Si vacancies cost nothing)": {"r²SCAN": 3.67, "PBEsol": 4.05, "RPBE": 3.57, "optB86b-vdW": 3.96}, "Si-rich": {"r²SCAN": 2.08, "PBEsol": 1.77, "RPBE": 1.91, "optB86b-vdW": 1.95}}, "agreement": "r²SCAN, PBEsol, RPBE and optB86b-vdW put its value against pure Zr from 3.80 to 4.07 eV, a spread of 7% of r²SCAN's value.", "in r²SCAN": {"guest's nearest atoms' distances, Å": {"Si": [2.35, 2.52, 2.54, 2.62, 2.64, 2.77]}, "guest's Bader charge, e": -0.98, "guest's Bader volume, Å³": 21.5, "guest's moment, μB": 0.0, "relaxation volume, Å³": 5.4, "those distances in the perfect crystal, Å": {"Si": [2.72, 2.72, 2.72, 2.72, 2.82, 2.82, 2.82, 2.82, 2.98, 2.98]}, "guest's distance from the site, Å": 0.92, "largest move of a host atom, Å": 0.45, "strain energy of the fixed cell, eV": 0.01, "atoms around the guest (x y z from it, Å)": "Si 0.03 -1.71 -1.61; Si -1.93 -1.51 0.60; Si 1.96 -1.50 0.59; Si -1.75 1.53 -1.20; Si 1.79 1.52 -1.20; Si 0.02 -1.39 2.40; Zr 0.02 0.69 -3.11; Si -1.71 1.50 2.37; Si 1.76 1.49 2.37"}}, "on the Si site": {"solution energy, eV": {"against pure Si": {"r²SCAN": -0.19, "PBEsol": -0.06, "RPBE": -0.11, "optB86b-vdW": -0.11}, "Zr-rich (where Si vacancies cost nothing)": {"r²SCAN": -0.98, "PBEsol": -1.2, "RPBE": -0.94, "optB86b-vdW": -1.11}, "Si-rich": {"r²SCAN": -0.19, "PBEsol": -0.06, "RPBE": -0.11, "optB86b-vdW": -0.11}}, "agreement": "r²SCAN, PBEsol, RPBE and optB86b-vdW put its value against pure Si from -0.19 to -0.06 eV, a spread of 68% of r²SCAN's value.", "in r²SCAN": {"guest's nearest atoms' distances, Å": {"Si": [2.59, 2.59, 2.59, 2.59], "Zr": [2.91, 2.91, 2.92, 2.92]}, "guest's Bader charge, e": -1.08, "guest's Bader volume, Å³": 21.4, "guest's moment, μB": 0.0, "relaxation volume, Å³": 3.6, "those distances in the perfect crystal, Å": {"Si": [2.6, 2.6, 2.6, 2.6], "Zr": [2.82, 2.82, 2.82, 2.82]}, "guest's distance from the site, Å": 0.01, "largest move of a host atom, Å": 0.09, "strain energy of the fixed cell, eV": 0.0, "atoms around the guest (x y z from it, Å)": "Si -1.84 -0.02 -1.82; Si 1.84 -0.02 -1.82; Si -1.84 -0.02 1.82; Si 1.84 -0.02 1.82; Zr 1.91 2.19 0.00; Zr -1.91 2.19 0.00; Zr 0.00 -2.21 -1.90; Zr 0.00 -2.21 1.90; Si 0.00 2.88 -1.81; Si 0.00 2.88 1.82; Si 1.81 -2.90 0.00; Si -1.81 -2.90 0.00", "each Wyckoff site's energy over the lowest, with the quicker settings, eV": [["4c", 0.4], ["4c", 0.0]]}}, "added, as an interstitial": {"solution energy, eV": {"r²SCAN": 1.91, "PBEsol": 1.92, "RPBE": 1.99, "optB86b-vdW": 2.04}, "agreement": "r²SCAN, PBEsol, RPBE and optB86b-vdW put it from 1.91 to 2.04 eV, a spread of 7% of r²SCAN's value.", "in r²SCAN": {"form": "The guest lies off the sites, 1.98 Å from the nearest.", "guest's nearest atoms' distances, Å": {"Si": [2.38, 2.38, 2.38, 2.38, 2.42], "Zr": [2.93, 3.01, 3.01, 3.01, 3.01]}, "guest's Bader charge, e": -2.11, "guest's Bader volume, Å³": 22.0, "guest's moment, μB": 0.0, "relaxation volume, Å³": 22.2, "atoms around the guest (x y z from it, Å)": "Si 0.00 0.76 2.26; Si 0.00 0.76 -2.26; Si -2.25 0.79 0.00; Si 2.25 0.79 0.00; Si 0.00 -2.42 0.00; Zr 0.00 2.93 0.00; Zr -1.88 -1.40 1.88; Zr -1.88 -1.40 -1.88; Zr 1.88 -1.40 -1.88; Zr 1.88 -1.40 1.88", "strain energy of the fixed cell, eV": 0.1}}}, "compared": {"Zr-rich (where Si vacancies cost nothing)": {"lowest of these sites": {"r²SCAN": "Si site", "PBEsol": "Si site", "RPBE": "Si site", "optB86b-vdW": "Si site"}, "each route's highest saddle over the guest on its lowest site, eV": {"as an interstitial": {"r²SCAN": 4.56, "PBEsol": 4.66, "RPBE": 4.37, "optB86b-vdW": 4.69}, "by Zr vacancies": {"r²SCAN": 11.26, "PBEsol": 12.42, "RPBE": 10.87, "optB86b-vdW": 11.94}, "by Si vacancies": {"r²SCAN": 1.64, "PBEsol": 1.66, "RPBE": 1.43, "optB86b-vdW": 1.48}}, "lowest of these routes": {"r²SCAN": "by Si vacancies", "PBEsol": "by Si vacancies", "RPBE": "by Si vacancies", "optB86b-vdW": "by Si vacancies"}}, "Si-rich": {"lowest of these sites": {"r²SCAN": "Si site", "PBEsol": "Si site", "RPBE": "Si site", "optB86b-vdW": "Si site"}, "each route's highest saddle over the guest on its lowest site, eV": {"as an interstitial": {"r²SCAN": 3.77, "PBEsol": 3.52, "RPBE": 3.54, "optB86b-vdW": 3.69}, "by Zr vacancies": {"r²SCAN": 7.3, "PBEsol": 6.72, "RPBE": 6.72, "optB86b-vdW": 6.92}, "by Si vacancies": {"r²SCAN": 2.43, "PBEsol": 2.8, "RPBE": 2.26, "optB86b-vdW": 2.48}}, "lowest of these routes": {"r²SCAN": "by Si vacancies", "PBEsol": "by Si vacancies", "RPBE": "by Si vacancies", "optB86b-vdW": "by Si vacancies"}}}, "run_times": ["r²SCAN relaxation of the perfect supercell, in our DFT code (120 atoms): 83 s on 16 vCPUs (AMD EPYC).", "r²SCAN single points at the full cutoff, on the fine mesh with a search for lower electronic states, and on the coarse mesh, in our DFT code, 9 runs (120 to 121 atoms): 29 to 37 s each on one H100.", "single points in PBEsol, RPBE, optB86b-vdW, in our DFT code, 4 runs (120 to 121 atoms): 11 to 32 s each on one H100.", "relaxations of a reference crystal or molecule in each functional, in our DFT code, 8 runs (1 to 8 atoms): 6 to 79 s each on 8 vCPUs (AMD EPYC, Intel Xeon).", "a search for single sites' forms with the learned potential PET-MAD-S 1.6, which only proposes structures, 2 runs (120 atoms): 89 to 283 s each on 4 vCPUs (AMD EPYC).", "r²SCAN relaxations of one site, in our DFT code, 2 runs (120 atoms): 170 to 187 s each on 8 vCPUs (Intel Xeon 6975P-C).", "a search for forms and paths with the learned potential PET-MAD-S 1.6, which only proposes structures (121 atoms): 1,054 s on 8 vCPUs (Intel Xeon).", "a stretch of the search for the lowest path, which is many r²SCAN relaxations and elastic bands, in our DFT code (121 atoms): 217 s on one H100."]}